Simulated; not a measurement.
{"formula": "CrNi2Pt9", "space_group": "P4/mmm", "property": "Bader charges", "method": {"name": "r²SCAN, with Bader's analysis of the density", "program": "our DFT code", "known_error": "In our tests on over 100 crystals, our DFT code's and VASP's mean charges of an element differed by 0.01 e in the median, and by about 0.3 e at most, in perchlorates, where our DFT code's match a calculation with all the electrons."}, "notes": ["Sites are numbered by element in the order of the structure's list, and are given only where an element's atoms differ by 0.05 e or more.", "A Bader charge is not an oxidation state: in a salt it's usually smaller, and in an alloy it also counts how the atoms share the space.", "Our own script averages the atoms' charges, and gives any maximum of the density on a bond between two like atoms of a non-metal or metalloid to those atoms.", "Electrons between the atoms, as in an electride, count as an atom's unless the density has a maximum there.", "The values leave out spin–orbit coupling.", "The remaining notes are on the crystal's structure and ground state.", "r²SCAN puts the magnetic metals Cr, Fe and Co too low in energy beside many of their compounds, so one that has been made can seem unstable, most of all where that element is among its competing phases.", "r²SCAN can give a metal moments that are too large, or that the real one lacks, and can choose the wrong order."], "structure": {"cell": {"a": 3.87, "c": 11.584}, "sites": [["Cr", "1a", 0, 0, 0], ["Ni", "2g", 0, 0, 0.3356], ["Pt", "1c", 0.5, 0.5, 0], ["Pt", "2e", 0, 0.5, 0.5], ["Pt", "2h", 0.5, 0.5, 0.3347], ["Pt", "4i", 0, 0.5, 0.169]], "relaxed_in": "r²SCAN", "starting_structure": "a calculated one from the Alexandria database"}, "values": {"mean_charges_e": {"Cr": 1.2, "Ni": 0.54, "Pt": -0.25}, "charges_of_unlike_sites_e": {"Pt1": -0.38, "Pt2": -0.19, "Pt3": -0.19, "Pt4": -0.29}, "mean_basin_volumes_Å3": {"Cr": 9.3, "Ni": 9.9, "Pt": 16.0}}, "ground_state": {"method": "r²SCAN", "program": "our DFT code", "energy_above_hull_meV_per_atom": 11, "magnetic_order": "antiferromagnetic"}, "run_times": {"this_property": ["Our DFT code, r²SCAN single point with Bader charges (24 atoms, 243 k-points, spin-polarised): 79 s on 16 vCPUs (AMD EPYC)."]}}